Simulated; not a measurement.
{"material": "amorphous Zr₀.₆Y₀.₄O₁.₈ on monolayer MoS₂", "family": "amorphous insulators on monolayer channels", "design": {"channel": "MoS2", "host": "Zr", "guest": "Y", "share": 0.4, "nitrogen": 0}, "what": "one periodic stack of amorphous Zr₀.₆Y₀.₄O₁.₈ and monolayer MoS₂, with two interfaces", "formula": "Mo12Y16Zr24H8O76S24", "method": "A stack is periodic, with one perfect trigonal prismatic sheet of 12 formula units between the two faces of a film of the insulator. The film was melted and quenched alone by the learned potential PET-MAD, with every mass set to 25 u, and four hydrogens on each face, which extra anions balance (two H₂O in an oxide). Restraints kept it within 21 Å, the anions apart, and each hydrogen on an anion near its face. That potential, with D3's dispersion, laid the sheet on the film and set the stack's height. Then r²SCAN+rVV10 relaxed its atoms for up to about eight steps at Γ, and r²SCAN at one other k-point lined up the sheet and the film's middle by the potentials at their atoms. The insulator's edges are medians over 6 cells of the glass alone, which PET-MAD quenched and r²SCAN relaxed. They are from PBE0 with 1/ε∞ of exact exchange, in one snapshot of PET-MAD's zero-point and 300 K vibrations. The sheet is cut from the 2H crystal, as r²SCAN+rVV10 relaxes that. Its edges are the free sheet's in HSE06, each moved as spin–orbit coupling moves r²SCAN's. The code is our DFT code, but for the crystal, the spin–orbit shifts and the glass's ε∞, which are VASP's.", "check_against_measurements": {"summary": "This method failed its check, against 20 barriers for holes by photoemission on MoS₂ and WS₂ of one or more layers. A change of insulator was 1.31 eV off (root mean square), where 0.5 was allowed and predicting no change gives 1.28. The values were 1.0 eV off, and the worst, one each of TiO₂ and ZnO, 2.5 eV. Three changes of channel on silica were 0.95 eV off, against 0.57. Six conduction edges by internal photoemission were from 0.4 eV too low to 1.4 eV too high. These figures are from before hydrogen was tethered to the anions in the melt. The channel's gap, which the barrier for electrons subtracts, is unchecked, as are the density, the permittivity and the bonds.", "properties": {}}, "caveats": ["The barriers rest on the dipoles of the film's faces, which the potential and the assumed amount of hydrogen set, and the standard errors leave that out. The potential feels no long-range field, and nothing keeps a film unpolarised. So a stack's barriers are for the film's middle, between faces whose own can differ by 2 eV. An insulator that is grown on a sheet may meet it quite differently, and its screening of the sheet's gap isn't included.", "A stack has a gap if r²SCAN gives it over 0.3 eV at its one k-point. The others are averaged in, and the mean is unsound if they are the majority.", "By our own rule, a cell is partly crystallised if its cations' strongest Bragg peak is over half a perfect crystal's. Glassy ones have 0.15 to 0.4 of it, and some lie between.", "The hybrid's gaps of these glasses can miss those of real films by about 2 eV either way. Silica's is 9.9 eV against a measured 8.9 (Afanas'ev and Stesmans, 2000).", "The quick quench leaves defects in some films, such as molecules of water, or silicon with under four anions."], "against_photoemission": "This very pair wasn't compared. In the check's ZrO₂ on monolayer MoS₂, the barrier for holes is 1.51 eV below one group's measured value. In the check's ZrO₂ on multilayer MoS₂, the barrier for holes is 0.23 eV above one group's measured value. Those two groups' measurements conflict by about 1.7 eV, once the calculated change with thickness is allowed for. This design may miss by another amount.", "this_stack": {"electron_barrier_ev": 2.878, "hole_barrier_ev": 0.727, "r2scan_gap_at_one_k_point_ev": 1.929}, "mean_of_all_stacks": {"electron_barrier_ev": 2.706, "hole_barrier_ev": 0.896, "percent_with_a_gap": 100.0}, "partly_crystallised": false, "strongest_bragg_peak_of_the_cations": 0.293, "closest_pair_across_without_hydrogen": {"atoms": "S–O", "angstrom": 3.0}, "hydrogens_on_no_anion": 0, "oxygens_with_two_or_more_hydrogens": 1, "quench_ps": 13.8, "structure_from_learned_potential": {"lattice_angstrom": [[11.0, 0.0, 0.0], [-5.5, 9.526, 0.0], [0.0, 0.0, 26.449]], "sites_fractional": [["Mo", 0.1665, 0.6719, 0.0644], ["S", 0.8334, 0.3378, 0.0063], ["S", 0.8325, 0.3382, 0.1232], ["Mo", 0.3328, 0.0049, 0.064], ["S", 0.0008, 0.6739, 0.0058], ["S", 0.9996, 0.6722, 0.1232], ["Mo", 0.1674, 0.1716, 0.0641], ["S", 0.8343, 0.8395, 0.0052], ["S", 0.8326, 0.8384, 0.1229], ["Mo", 0.3335, 0.5045, 0.0642], ["S", 0.9999, 0.1726, 0.0063], ["S", 0.0002, 0.1715, 0.1229], ["Mo", 0.4991, 0.8377, 0.0641], ["S", 0.1669, 0.505, 0.0058], ["S", 0.1675, 0.5055, 0.1233], ["Mo", 0.4973, 0.3359, 0.063], ["S", 0.1662, 0.0047, 0.0054], ["S", 0.1673, 0.0058, 0.123], ["Mo", 0.6662, 0.6724, 0.0634], ["S", 0.332, 0.3382, 0.0049], ["S", 0.3337, 0.3382, 0.1226], ["Mo", 0.8326, 0.0045, 0.0643], ["S", 0.4987, 0.6714, 0.0051], ["S", 0.5, 0.6717, 0.1228], ["Mo", 0.665, 0.1707, 0.0643], ["S", 0.3327, 0.8378, 0.0054], ["S", 0.3337, 0.8393, 0.1229], ["Mo", 0.8347, 0.5057, 0.0639], ["S", 0.499, 0.1702, 0.0048], ["S", 0.4986, 0.1717, 0.1226], ["Mo", 0.0003, 0.8392, 0.0645], ["S", 0.6671, 0.505, 0.0049], ["S", 0.6648, 0.5026, 0.1203], ["Mo", 0.0004, 0.3389, 0.0648], ["S", 0.6661, 0.0042, 0.0055], ["S", 0.6654, 0.0045, 0.123], ["O", 0.3085, 0.0053, 0.7501], ["O", 0.5746, 0.2477, 0.7841], ["O", 0.1388, 0.0549, 0.3948], ["Zr", 0.0881, 0.5501, 0.3472], ["O", 0.487, 0.6558, 0.3685], ["O", 0.4815, 0.8296, 0.7379], ["O", 0.3623, 0.5009, 0.7048], ["Y", 0.7524, 0.5297, 0.2971], ["O", 0.21, 0.4834, 0.6256], ["O", 0.0874, 0.3685, 0.8331], ["O", 0.5242, 0.968, 0.8421], ["Zr", 0.135, 0.0668, 0.4746], ["O", 0.4287, 0.5453, 0.7987], ["O", 0.444, 0.3953, 0.5982], ["O", 0.5379, 0.9183, 0.3649], ["O", 0.6804, 0.224, 0.703], ["Y", 0.7213, 0.9342, 0.7138], ["Y", 0.9449, 0.9664, 0.6028], ["Zr", 0.0594, 0.3561, 0.4715], ["Zr", 0.5363, 0.5278, 0.4005], ["O", 0.0215, 0.4193, 0.5395], ["O", 0.6053, 0.943, 0.6377], ["Zr", 0.4579, 0.4139, 0.5168], ["O", 0.1105, 0.6668, 0.5908], ["Y", 0.8049, 0.3945, 0.5317], ["O", 0.8653, 0.1939, 0.6315], ["O", 0.3111, 0.2216, 0.6931], ["O", 0.1729, 0.6829, 0.2795], ["O", 0.1452, 0.948, 0.644], ["O", 0.5432, 0.6035, 0.4739], ["Zr", 0.9822, 0.1515, 0.8182], ["O", 0.269, 0.4359, 0.513], ["Y", 0.3675, 0.8773, 0.3107], ["Y", 0.3907, 0.7446, 0.4251], ["O", 0.2919, 0.0056, 0.4528], ["Zr", 0.833, 0.2493, 0.2915], ["O", 0.7611, 0.038, 0.2868], ["O", 0.3578, 0.0633, 0.324], ["O", 0.6009, 0.3354, 0.4912], ["O", 0.883, 0.737, 0.6159], ["Zr", 0.2351, 0.576, 0.554], ["O", 0.0345, 0.3894, 0.2999], ["O", 0.5457, 0.1625, 0.4187], ["Y", 0.1202, 0.7837, 0.5154], ["O", 0.62, 0.6938, 0.6785], ["O", 0.1465, 0.2311, 0.7677], ["O", 0.9744, 0.8612, 0.464], ["Y", 0.9247, 0.8488, 0.3828], ["O", 0.4587, 0.123, 0.6409], ["Y", 0.7387, 0.3906, 0.4112], ["O", 0.8997, 0.6111, 0.5024], ["O", 0.9821, 0.9732, 0.7934], ["Zr", 0.5696, 0.5787, 0.7432], ["Zr", 0.2875, 0.082, 0.5936], ["Zr", 0.6669, 0.1539, 0.8228], ["O", 0.4285, 0.7071, 0.5805], ["Zr", 0.6635, 0.8543, 0.3232], ["O", 0.4953, 0.7933, 0.2689], ["O", 0.8946, 0.5401, 0.6853], ["O", 0.0408, 0.7056, 0.8151], ["O", 0.2442, 0.7462, 0.3722], ["Y", 0.4901, 0.7706, 0.8128], ["O", 0.7654, 0.2249, 0.8893], ["Zr", 0.8862, 0.7663, 0.8042], ["Zr", 0.0317, 0.5214, 0.8388], ["O", 0.0361, 0.8028, 0.7299], ["O", 0.2467, 0.6903, 0.492], ["Y", 0.1118, 0.0364, 0.7223], ["O", 0.7892, 0.9367, 0.3883], ["O", 0.0031, 0.5246, 0.9109], ["O", 0.153, 0.1785, 0.6082], ["Zr", 0.2077, 0.7949, 0.7586], ["Zr", 0.7718, 0.7008, 0.4966], ["O", 0.2397, 0.645, 0.8019], ["Zr", 0.6693, 0.1581, 0.6279], ["O", 0.9688, 0.08, 0.888], ["O", 0.714, 0.6204, 0.2238], ["Y", 0.7067, 0.0741, 0.4154], ["O", 0.8518, 0.3886, 0.8045], ["O", 0.7579, 0.3778, 0.6103], ["O", 0.594, 0.4125, 0.3542], ["O", 0.0695, 0.4253, 0.723], ["O", 0.1007, 0.965, 0.5458], ["Zr", 0.2188, 0.4404, 0.7675], ["O", 0.6905, 0.7784, 0.7776], ["O", 0.5392, 0.9413, 0.4733], ["Zr", 0.7655, 0.4174, 0.7421], ["Y", 0.6863, 0.5395, 0.6293], ["O", 0.7721, 0.8649, 0.5392], ["O", 0.3376, 0.1942, 0.5225], ["Y", 0.9892, 0.4127, 0.6471], ["O", 0.779, 0.251, 0.3613], ["O", 0.8486, 0.2998, 0.4596], ["O", 0.3457, 0.9656, 0.5509], ["O", 0.1382, 0.4768, 0.4098], ["O", 0.9176, 0.982, 0.6829], ["O", 0.7937, 0.0945, 0.7849], ["O", 0.7598, 0.3603, 0.2603], ["O", 0.0243, 0.1638, 0.473], ["O", 0.7736, 0.7472, 0.3173], ["O", 0.8401, 0.769, 0.875], ["O", 0.6587, 0.5497, 0.5479], ["Y", 0.4094, 0.7149, 0.6647], ["O", 0.3895, 0.3335, 0.4286], ["Zr", 0.3582, 0.1432, 0.3883], ["O", 0.9113, 0.5579, 0.3561], ["Zr", 0.0433, 0.7366, 0.6528], ["O", 0.7487, 0.6314, 0.4204], ["Zr", 0.2876, 0.3531, 0.6437], ["Y", 0.5949, 0.8994, 0.5511], ["O", 0.6404, 0.1346, 0.549], ["O", 0.2154, 0.727, 0.6902], ["O", 0.5874, 0.4156, 0.7038], ["O", 0.7427, 0.5723, 0.7758], ["Zr", 0.48, 0.107, 0.4951], ["Zr", 0.4639, 0.1825, 0.7155], ["H", 0.1473, 0.6343, 0.2477], ["H", 0.7453, 0.7183, 0.2185], ["H", 0.6969, 0.5764, 0.1902], ["H", 0.4376, 0.6989, 0.2568], ["H", 0.9281, 0.439, 0.9254], ["H", 0.7351, 0.1596, 0.917], ["H", 0.9827, 0.1285, 0.9196], ["H", 0.8765, 0.8571, 0.8931]]}, "structure_after_r2scan": {"lattice_angstrom": [[11.0, 0.0, 0.0], [-5.5, 9.526, 0.0], [0.0, 0.0, 26.449]], "sites_fractional": [["Mo", 0.1669, 0.6766, 0.0623], ["S", 0.834, 0.3426, 0.0044], ["S", 0.8335, 0.3438, 0.1217], ["Mo", 0.3335, 0.0096, 0.062], ["S", 0.0012, 0.678, 0.0031], ["S", 0.0003, 0.6767, 0.1214], ["Mo", 0.1673, 0.1765, 0.0626], ["S", 0.8345, 0.8447, 0.003], ["S", 0.8328, 0.8425, 0.1213], ["Mo", 0.334, 0.5099, 0.0624], ["S", 0.0005, 0.1778, 0.0045], ["S", 0.0004, 0.1764, 0.1219], ["Mo", 0.5003, 0.8432, 0.0621], ["S", 0.1671, 0.5097, 0.0036], ["S", 0.1682, 0.511, 0.1219], ["Mo", 0.4992, 0.3418, 0.0614], ["S", 0.1666, 0.01, 0.0031], ["S", 0.1673, 0.0096, 0.1214], ["Mo", 0.6671, 0.6772, 0.0614], ["S", 0.3324, 0.3428, 0.0029], ["S", 0.3346, 0.3431, 0.1212], ["Mo", 0.8334, 0.01, 0.0627], ["S", 0.4996, 0.6765, 0.0027], ["S", 0.5012, 0.677, 0.121], ["Mo", 0.6666, 0.1764, 0.0626], ["S", 0.3332, 0.8426, 0.003], ["S", 0.334, 0.8435, 0.1212], ["Mo", 0.8351, 0.5106, 0.0619], ["S", 0.5003, 0.1754, 0.0027], ["S", 0.4995, 0.1764, 0.1211], ["Mo", 0.0003, 0.8434, 0.0623], ["S", 0.6676, 0.5098, 0.0024], ["S", 0.6662, 0.5084, 0.1189], ["Mo", 0.001, 0.3441, 0.0631], ["S", 0.6675, 0.0103, 0.0033], ["S", 0.6663, 0.0097, 0.1216], ["O", 0.3099, 0.0035, 0.7497], ["O", 0.5752, 0.2471, 0.7847], ["O", 0.1398, 0.056, 0.3955], ["Zr", 0.0885, 0.5492, 0.3488], ["O", 0.4878, 0.6575, 0.3677], ["O", 0.4797, 0.8245, 0.7385], ["O", 0.3634, 0.4991, 0.7055], ["Y", 0.754, 0.5285, 0.2982], ["O", 0.2148, 0.4877, 0.6256], ["O", 0.0851, 0.365, 0.8332], ["O", 0.5234, 0.9662, 0.8417], ["Zr", 0.136, 0.0651, 0.4754], ["O", 0.43, 0.5423, 0.7994], ["O", 0.4387, 0.3832, 0.5985], ["O", 0.539, 0.9192, 0.3657], ["O", 0.68, 0.2212, 0.7039], ["Y", 0.7211, 0.932, 0.7142], ["Y", 0.945, 0.9651, 0.6032], ["Zr", 0.0589, 0.353, 0.473], ["Zr", 0.5381, 0.5303, 0.4005], ["O", 0.022, 0.4179, 0.5408], ["O", 0.6057, 0.9424, 0.6387], ["Zr", 0.4551, 0.4127, 0.5161], ["O", 0.1116, 0.6674, 0.5907], ["Y", 0.805, 0.3908, 0.5329], ["O", 0.8649, 0.1941, 0.6305], ["O", 0.3103, 0.2201, 0.6932], ["O", 0.1742, 0.6796, 0.2805], ["O", 0.1458, 0.9474, 0.6444], ["O", 0.5415, 0.6071, 0.4729], ["Zr", 0.9828, 0.1484, 0.8181], ["O", 0.2685, 0.4362, 0.5131], ["Y", 0.3682, 0.8752, 0.3113], ["Y", 0.3958, 0.7473, 0.4265], ["O", 0.293, 0.0062, 0.4529], ["Zr", 0.8354, 0.2505, 0.2921], ["O", 0.7631, 0.0393, 0.2886], ["O", 0.359, 0.0608, 0.3254], ["O", 0.6007, 0.3345, 0.493], ["O", 0.8827, 0.7338, 0.6163], ["Zr", 0.2367, 0.5787, 0.554], ["O", 0.0362, 0.3918, 0.2999], ["O", 0.5474, 0.1645, 0.4193], ["Y", 0.1169, 0.7817, 0.5167], ["O", 0.6189, 0.6909, 0.6787], ["O", 0.1505, 0.2286, 0.7698], ["O", 0.9747, 0.8589, 0.4648], ["Y", 0.9265, 0.8493, 0.3838], ["O", 0.4588, 0.1229, 0.6415], ["Y", 0.7396, 0.3928, 0.4129], ["O", 0.895, 0.6077, 0.5041], ["O", 0.9799, 0.9702, 0.7932], ["Zr", 0.57, 0.5765, 0.7435], ["Zr", 0.2888, 0.086, 0.5946], ["Zr", 0.6652, 0.1515, 0.8226], ["O", 0.4306, 0.708, 0.5801], ["Zr", 0.6647, 0.8543, 0.3249], ["O", 0.4987, 0.7932, 0.269], ["O", 0.8998, 0.5382, 0.6863], ["O", 0.0441, 0.7056, 0.8163], ["O", 0.2468, 0.7443, 0.3733], ["Y", 0.4914, 0.7676, 0.8134], ["O", 0.7614, 0.2197, 0.8903], ["Zr", 0.8882, 0.7641, 0.8038], ["Zr", 0.0321, 0.5199, 0.8391], ["O", 0.0367, 0.8013, 0.7307], ["O", 0.2458, 0.6914, 0.4919], ["Y", 0.1123, 0.0349, 0.7223], ["O", 0.7879, 0.9343, 0.39], ["O", 0.9956, 0.5119, 0.9122], ["O", 0.1497, 0.1772, 0.6095], ["Zr", 0.21, 0.7936, 0.7589], ["Zr", 0.7698, 0.7004, 0.4971], ["O", 0.2387, 0.6398, 0.8018], ["Zr", 0.6689, 0.1575, 0.6287], ["O", 0.967, 0.075, 0.8888], ["O", 0.6908, 0.6106, 0.2267], ["Y", 0.7088, 0.0771, 0.4158], ["O", 0.854, 0.3894, 0.8045], ["O", 0.7565, 0.3773, 0.6114], ["O", 0.5966, 0.4143, 0.3545], ["O", 0.0712, 0.4146, 0.7217], ["O", 0.1018, 0.9656, 0.5466], ["Zr", 0.2206, 0.4376, 0.768], ["O", 0.6893, 0.7761, 0.7781], ["O", 0.5409, 0.9437, 0.4739], ["Zr", 0.7666, 0.4166, 0.7417], ["Y", 0.6834, 0.538, 0.6288], ["O", 0.7728, 0.8642, 0.5396], ["O", 0.3338, 0.1936, 0.522], ["Y", 0.9917, 0.4119, 0.6466], ["O", 0.7825, 0.2559, 0.3618], ["O", 0.8476, 0.2977, 0.4604], ["O", 0.3462, 0.9686, 0.5518], ["O", 0.134, 0.4711, 0.4106], ["O", 0.917, 0.98, 0.6834], ["O", 0.7935, 0.0923, 0.7858], ["O", 0.761, 0.3601, 0.2601], ["O", 0.0239, 0.161, 0.4736], ["O", 0.7756, 0.7481, 0.3175], ["O", 0.8453, 0.7699, 0.8753], ["O", 0.6506, 0.5518, 0.5485], ["Y", 0.409, 0.7119, 0.6648], ["O", 0.3942, 0.337, 0.4296], ["Zr", 0.3597, 0.1439, 0.389], ["O", 0.9135, 0.5614, 0.3573], ["Zr", 0.0439, 0.7351, 0.6534], ["O", 0.7491, 0.6305, 0.4211], ["Zr", 0.2858, 0.3517, 0.6441], ["Y", 0.5974, 0.901, 0.5516], ["O", 0.641, 0.1346, 0.5497], ["O", 0.2142, 0.7233, 0.6907], ["O", 0.5887, 0.4142, 0.704], ["O", 0.7445, 0.5717, 0.7756], ["Zr", 0.4801, 0.107, 0.4961], ["Zr", 0.464, 0.1824, 0.7159], ["H", 0.1553, 0.6212, 0.2511], ["H", 0.7247, 0.7099, 0.224], ["H", 0.6769, 0.5721, 0.1926], ["H", 0.4394, 0.696, 0.2598], ["H", 0.9152, 0.4196, 0.9197], ["H", 0.7284, 0.1473, 0.9157], ["H", 0.986, 0.1317, 0.9187], ["H", 0.8838, 0.8616, 0.8913]]}, "definitions": "The barrier for holes is the channel's valence edge less the insulator's, and that for electrons is the insulator's conduction edge less the channel's. By our own rule, the glass's valence edge passes over one filled level for every 20 anions, which in oxides usually puts it 0.2 to 0.7 eV under the highest, and with nitrogen can put it further. Its conduction edge passes over up to as many empty levels that are spread over fewer than ten atoms.", "run_times": ["r²SCAN and HSE06 on the channel in our DFT code, 2 runs (3 to 12 atoms): 8 to 30 s each on 16 vCPUs (AMD EPYC, Intel Xeon).", "melt, quench and vibrations of the glass with PET-MAD, 6 runs (98 atoms): 1,517 to 1,562 s each on 4 vCPUs (AMD EPYC).", "r²SCAN relaxation of the glass in our DFT code, 6 runs (98 atoms): 111 to 409 s each on 16 vCPUs (AMD EPYC).", "levels of the glass in our DFT code, once with HSE06 and twice with dielectric-dependent PBE0, 6 runs (98 atoms): 197 to 481 s each on 16 vCPUs (AMD EPYC, Intel Xeon).", "melt and quench of the film with PET-MAD, 16 runs (124 atoms): 1,610 to 2,078 s each on 4 vCPUs (AMD EPYC).", "relaxation of the sheet on the film with PET-MAD and D3, 16 runs (160 atoms): 314 to 682 s each on 4 vCPUs (AMD EPYC, Intel Xeon).", "r²SCAN+rVV10 relaxation of the stack in our DFT code, 16 runs (160 atoms): 63 to 151 s each on 16 vCPUs (AMD EPYC, Intel Xeon)."]}